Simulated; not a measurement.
{"formula": "Si3CCl8", "space_group": "P-1", "property": "Bader charges", "method": {"name": "r²SCAN+rVV10, with Bader's analysis of the density", "program": "our DFT code", "known_error": "In our tests on over 100 crystals, our DFT code's and VASP's mean charges of an element differed by 0.01 e in the median, and by about 0.3 e at most, in perchlorates, where our DFT code's match a calculation with all the electrons."}, "notes": ["A Bader charge is not an oxidation state: in a salt it's usually smaller, and in an alloy it also counts how the atoms share the space.", "Our own script averages the atoms' charges, and gives any maximum of the density on a bond between two like atoms of a non-metal or metalloid to those atoms.", "The remaining notes are on the crystal's structure and ground state.", "In a crystal of molecules, the gap in r²SCAN+rVV10 was typically 35 to 45% narrower than by G₀W₀ in our tests."], "values": {"mean_charges_e": {"Si": 2.94, "C": -2.77, "Cl": -0.76}, "mean_basin_volumes_Å3": {"Si": 4.5, "C": 18.8, "Cl": 31.2}}, "structure": {"cell": {"a": 8.43, "b": 8.869, "c": 9.011, "alpha": 95.1, "beta": 115.94, "gamma": 102.05}, "sites": [["Si", "2i", 0.017, 0.2145, 0.282], ["Si", "2i", 0.1105, 0.9302, 0.1021], ["Si", "2i", 0.3076, 0.2946, 0.1609], ["C", "2i", 0.0901, 0.1419, 0.122], ["Cl", "2i", 0.0932, 0.8141, 0.2803], ["Cl", "2i", 0.0999, 0.6062, 0.7779], ["Cl", "2i", 0.168, 0.9528, 0.6924], ["Cl", "2i", 0.2355, 0.2924, 0.5163], ["Cl", "2i", 0.2855, 0.5168, 0.1999], ["Cl", "2i", 0.3524, 0.9194, 0.1099], ["Cl", "2i", 0.3716, 0.2846, 0.9686], ["Cl", "2i", 0.4702, 0.7246, 0.6332]], "relaxed_in": "r²SCAN+rVV10", "starting_structure": "a calculated one from the Materials Project"}, "ground_state": {"method": "r²SCAN+rVV10", "program": "our DFT code", "energy_above_hull_meV_per_atom": 59, "magnetic_order": "none"}, "notes_on_the_results": {"notes": ["The basins leave out 3% of the cell, where the density is under 0.001 electrons per bohr³."]}, "run_times": {"this_property": ["Our DFT code, r²SCAN+rVV10 single point with Bader charges (24 atoms, 80 k-points): 17 s on 16 vCPUs (AMD EPYC)."]}}